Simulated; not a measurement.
{"formula": "Na", "space_group": "Im-3m", "property": "sound speeds, the Debye temperature, and rough estimates of the thermal conductivity", "method": {"name": "Christoffel's equation for sound, starting from the crystal as relaxed in SCAN", "program": "VASP 6.6.1", "run_in": "SCAN", "by_quantity": ["Debye temperature, longitudinal speed of sound, transverse speed of sound: SCAN, from the elastic constants"], "in_general": "The elastic constants, from strained cells in the ground state's own method, give the speeds and the Debye temperature. Cahill's model gives the conductivity of a glass, and Slack's formula a rough one for the crystal, with no scattering calculated and the anharmonicity guessed from Poisson's ratio. In our test on 51 measured crystals, with r²SCAN's elastic constants, Slack's was typically off by a factor of 2.6, either way. The ground state's own program gives the stresses. Our own scripts fit the elastic constants to them, and apply the published formulas."}, "values": {"longitudinal_sound_speed_of_a_polycrystal_in_km/s": 3.23, "shear_sound_speed_of_a_polycrystal_in_km/s": 1.58, "Debye_mean_of_the_sound_speeds_in_km/s": 1.64, "highest_sound_speed_in_any_direction_in_km/s": 3.81, "lowest_sound_speed_in_any_direction_in_km/s": 0.81, "acoustic_impedance_of_a_polycrystal_in_MRayl": 3.3, "Debye_temperature_from_the_elastic_constants_in_K": 147, "least_lattice_thermal_conductivity_at_300_K_by_Cahill's_model_in_W/(m_K)": 0.31, "lattice_thermal_conductivity_at_300_K_by_Slack's_formula_in_W/(m_K)": null}, "structure": {"cell": {"a": 4.197}, "sites": [["Na", "2a", 0, 0, 0]], "relaxed_in": "SCAN", "starting_structure": "a measured one from the Crystallography Open Database"}, "notes_on_the_results": {"notes": ["Sound, from the elastic constants by VASP's SCAN: in a polycrystal 3.23 km/s lengthwise and 1.58 in shear, from a bulk modulus of 7.3 GPa, a shear modulus of 2.6 GPa and a density of 1.03 g/cm³. Its acoustic impedance is 3.3 MRayl.", "The three waves' speeds in km/s are 2.82, 2.36 and 2.36 along a. Over all directions they range from 0.81 to 3.81.", "Debye temperature: 147 K, from a mean speed of 1.64 km/s, which is over the single crystal's directions and weights the slowest waves most.", "Cahill's model gives 0.31 W/(m K) at 300 K for the conductivity that its lattice would have as a glass, which is roughly the least that it could have.", "In SCAN it is a metal, whose electrons carry and scatter heat, so Slack's estimate is left out."]}, "run_times": {"this_calculation": ["The learned potential PET-OMat, finite-difference Hessian to precondition DFT's relaxation, 2 runs (1 atom): 1 s each on 4 vCPUs (AMD EPYC).", "VASP, SCAN relaxation in a fixed cell for the elastic constants, 2 runs (1 atom, 23×23×23 k-mesh, 1 step): 1.7 to 2.7 min each on 16 vCPUs.", "Together these used 69 vCPU-minutes."]}}